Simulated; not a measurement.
{"series": "Guests put into the same voids of amorphous NbN, in which only the guest changes", "guest": "Ta", "host": "amorphous NbN", "what": "One extra Ta atom, put in turn into each cell's roomiest void and the roomiest that lies 4.5 Å or more from that, and the lowest way that was found out of the place in which it comes to rest. That can be the site of a host atom, which it has pushed away. These are single hops, often uphill or with neighbours moving too, and not a path across the film.", "method": "Plane-wave PAW DFT in our DFT code, in neutral cells at the host's own lattice, with a Gaussian smearing of 0.1 eV and no vibrational terms. r²SCAN relaxed the atoms to about 0.025 eV/Å, and ran climbing-image elastic bands to 0.06, at the one k-point (¼, ¼, ¼) and without the program's default test that a top has only one unstable direction. Its energies are single points with a search for lower electronic states, on a shifted 2×2×2 mesh, with a smooth cutoff centred on 510 eV, and are extrapolated to no smearing. PBEsol and RPBE have the same structures, scaled to the host's volume in that functional, with no relaxation or search of their own, so a very low barrier can come out negative. They start from r²SCAN's state, or for a foreign guest from V to Ni afresh, with a moment on it.", "search": "The learned potential PET-MAD-S 1.6 let the guest fall, up to six times, to any lower state that it found within 2 Å or behind a barrier under 0.3 eV. It then pulled it in up to 16 directions until it rested in a well 2 Å or more away, and relaxed up to six of those paths. r²SCAN ran up to four of the lowest. From r²SCAN's start, another learned potential then made bands to up to 32 points around the guest, and r²SCAN ran up to three of the lowest. Where r²SCAN met a lower start, both searches proposed again from there, for up to six rounds in all. r²SCAN's lowest band from the last start that moves the guest 1.8 Å or more is given, with any that ends in a well preferred. In 1 of the voids a like guest's result pointed to a much lower path or site, so its path, or its whole structure with this guest in its place, was tried too, with more rounds from any lower start. ", "definitions": "The solution energy is the cell's with the guest, less the host's and that of an atom of the guest's element. Where the host relaxed to a lower state once the guest was taken out, that state is the reference (host_settled_by_eV). The barrier is the path's top over its start, and the top over the element is the sum of those two. Any settling of the glass along the path counts in its top and end. An element's reference is its crystal, relaxed in each functional: body-centred cubic Ta. A rate is (kT/h) exp(−barrier/kT), with that prefactor assumed, for a guest that is already at the start. It ignores the hop back, and so is no rate of diffusion. Neighbours lie within 0.45 Å of the sum of the two covalent radii. Charges and volumes are Bader's, and are null where the program warned of unstable basins at or beside the guest, and for Be, whose charges proved erratic. Moments are Hirshfeld's, and in a host that is otherwise no magnet a small one on the cell alone may be an artefact. atoms_near lists those within 3.6 Å of the guest, by their x, y and z from it in Å. band is at the one k-point, and gives each image's distance of the guest from its start in Å, and its energy in eV. Of the other bands, an unfinished one was usually stopped as too high, so its top is no saddle, and one to no well ends under 0.05 eV below its top. band's_warnings are the program's own codes. estimated_change_at_a_relaxed_volume_eV comes from the pressures and the bulk modulus, and isn't included in any value.", "lab_check": "This missed its check. It rests on three loose measurements of Cu's activation energy, with a mark of 25% on average. The last probably includes the energy of solution, and our mean top over the element is 58% under it. We found no value that we could use for amorphous Ta–N, Ta–Si–N, Ti–Si–N, W–N or a carbide. In 32 scored cases in metallic glasses the same barrier was on average 53% off, and too low in all. So these single hops' barriers and rates shouldn't be taken for those of long-range diffusion. No solution energy was checked.", "known_errors": "Sites differ, so in nitrides and carbides a case's mean solution energy has a standard error of about 0.24 eV (34% of its typical size), and its mean barrier one of 0.23 eV (18%). In other hosts those are 0.16 eV (26%) and 0.18 eV (16%). A missed path leaves a barrier too high, and a missed site leaves a solution energy too high and usually its barrier too low. A settling of the glass that no run exposed counts as binding, and leaves a solution energy too low. The later rounds of the search lowered the first round's top by over 0.1 eV in 161 of 791 voids. In 5% of hops the motion across the top is chiefly the host's, so the barrier of the guest's own step may differ. In 15 cases, a search twice as hard from another seed moved 90 solution energies by a mean of 0.24 eV (31% of their mean size): 22 down and 14 up by over 0.1 eV, and at worst by 2.0. It moved 88 barriers by a mean of 0.29 eV (22% of their mean size): 22 down and 24 up by over 0.1 eV, and at worst by 2.5. It moved those 15 cases' mean barriers by a mean of 0.16 eV (12% of their mean size). Going from the one k-point to the mesh moved 1309 barriers of voids and vacancies by a mean of 0.05 eV (5% of their mean size), and a 3×3×3 mesh then moved 16 voids' barriers by a mean of 0.02 eV (1% of their mean size). VASP's r²SCAN, on the same structures, differed from 23 barriers by a mean of 0.005 eV (0.5% of their mean size). The test of a top's order left 13 voids' barriers unchanged, 12 of them in metallic glasses. Three more, in trial cells of nitrides, gave no comparison, as the repeat found a lower start. No larger cell was tried.", "the_host": {"cells": "3 periodic cells with no surface, chosen from four or five for a low energy and no strong Bragg peak, though so small a cell can be partly ordered or demixed. Learned potentials quenched them from the melt (NEP89, under 1 GPa, at about 100 K/ps; PET-MAD-S 1.6 at about 200 K/ps), with springs to keep hot anions from pairing. The learned PET-MAD-S 1.6 annealed each briefly and kept whichever of 500 or more local disturbances, swaps of unlike atoms among them, lowered it, and r²SCAN relaxed it to about zero stress. Such a glass can still settle further, and a deposited film can be more porous, less pure or crystalline.", "atoms_in_a_cell": {"N": 56, "Nb": 56}, "in_r²SCAN_without_spin": {"density_g_cm3": 7.47, "one_cell's_rough_bulk_modulus_GPa": 240, "states_at_the_Fermi_level_per_eV_and_atom": 0.36, "mean_Bader_charges_e": {"N": -1.64, "Nb": 1.64}}}, "over_the_voids": {"solution_energy_eV": {"count": 6, "mean": {"r²SCAN": -0.05, "PBEsol": -0.36, "RPBE": 0.2}, "r²SCAN's_range": [-0.87, 0.55], "r²SCAN's_standard_error": 0.22, "methods'_agreement_beyond_0.05_eV": {"on_each_member's_sign": {"agree": 4, "disagree": 2}, "on_each_pair's_order": {"agree": 14, "disagree": 0, "too_close_to_tell": 1}}}, "barrier_eV": {"count": 6, "mean": {"r²SCAN": 2.05, "PBEsol": 2.05, "RPBE": 1.9}, "r²SCAN's_range": [1.17], "r²SCAN's_standard_error": 0.28, "methods'_agreement_beyond_0.05_eV": {"on_each_member's_sign": {"agree": 6, "disagree": 0}, "on_each_pair's_order": {"agree": 14, "disagree": 0, "too_close_to_tell": 1}}}, "top_over_the_element_eV": {"count": 6, "mean": {"r²SCAN": 2.0, "PBEsol": 1.69, "RPBE": 2.1}, "r²SCAN's_range": [0.91], "r²SCAN's_standard_error": 0.31, "methods'_agreement_beyond_0.05_eV": {"on_each_member's_sign": {"agree": 6, "disagree": 0}, "on_each_pair's_order": {"agree": 15, "disagree": 0}}}}, "voids": [{"cell": 1, "solution_energy_eV": {"r²SCAN": -0.55, "PBEsol": -0.77, "RPBE": -0.25}, "barrier_eV": {"r²SCAN": 2.43, "PBEsol": 2.17, "RPBE": 2.23}, "top_over_the_element_eV": {"r²SCAN": 1.88, "PBEsol": 1.4, "RPBE": 1.99}, "end_over_start_eV": {"r²SCAN": 2.23, "PBEsol": 1.84, "RPBE": 2.02}, "log10_of_the_hop's_rate_per_s": {"100 °C": {"r²SCAN": -19.9, "PBEsol": -16.4, "RPBE": -17.3, "spread": 3.5}, "400 °C": {"r²SCAN": -5.0, "PBEsol": -3.1, "RPBE": -3.6, "spread": 1.9}}, "in_r²SCAN": {"start's_distance_from_the_void_Å": 0.5, "at_the_start": {"neighbours": {"N": {"count": 5, "shortest_Å": 2.04, "mean_Å": 2.17}, "Nb": {"count": 10, "shortest_Å": 2.75, "mean_Å": 3.01}}, "charge_e": 1.41, "volume_Å³": 12.5, "moment_μB": 0.0}, "host_atoms_displaced_over_1_Å_at_the_start": {}, "rise_in_the_cell's_pressure_on_insertion_GPa": 1.33, "estimated_change_at_a_relaxed_volume_eV": {"solution_energy": -0.03, "barrier": -0.02}, "at_the_top": {"neighbours": {"N": {"count": 5, "shortest_Å": 2.03, "mean_Å": 2.21}, "Nb": {"count": 11, "shortest_Å": 2.65, "mean_Å": 3.22}}, "charge_e": 1.53, "volume_Å³": 14.4, "moment_μB": 0.0, "atoms_near": "N 0.19 -1.64 1.18; N 0.42 1.99 0.00; N -0.26 -1.10 -1.71; N 2.25 0.17 0.12; Nb 1.86 -1.30 -1.37; N 0.69 0.86 2.45; Nb -1.04 2.07 1.69; Nb 2.01 1.59 -1.46; Nb -2.02 -1.91 1.03; Nb 2.25 -0.71 2.11; Nb -2.20 -0.62 -2.26; Nb -0.52 -0.82 3.13; Nb 2.01 2.23 1.45; Nb 0.42 -0.08 -3.48"}, "moving_most_across_the_top": "N, 2.0 Å from the guest", "at_the_end": {"neighbours": {"N": {"count": 5, "shortest_Å": 2.08, "mean_Å": 2.22}, "Nb": {"count": 9, "shortest_Å": 2.68, "mean_Å": 3.03}}, "charge_e": 1.4, "volume_Å³": 14.0, "moment_μB": 0.0}, "jump_Å": 2.26, "neighbours_left_behind": 8, "other_atoms_that_moved_over_1_Å": ["N 2.5", "Nb 1.7", "N 1.2"], "band": [[0.0, 0.0], [0.1, 0.36], [0.1, 1.42], [0.1, 0.71], [0.1, 0.56], [0.2, 1.16], [0.7, 1.89], [1.2, 2.07], [1.6, 2.19], [1.9, 2.43], [2.3, 2.1]], "other_bands'_tops_eV": ["2.60 (unfinished)", "5.46 (unfinished)", "6.14 (unfinished)"], "moved_with_spin": false, "rise_in_the_cell's_pressure_from_start_to_top_GPa": 0.29}}, {"cell": 1, "doubts": ["Some of these results are doubtful; see the notes after them."], "solution_energy_eV": {"PBEsol": -0.3, "RPBE": 0.16}, "barrier_eV": {"PBEsol": 3.13, "RPBE": 2.98}, "top_over_the_element_eV": {"PBEsol": 2.83, "RPBE": 3.14}, "end_over_start_eV": {"PBEsol": -0.7, "RPBE": -0.66}, "log10_of_the_hop's_rate_per_s": {"100 °C": {"r²SCAN": -27.5, "PBEsol": -29.4, "RPBE": -27.3, "spread": 2.1}, "400 °C": {"r²SCAN": -9.2, "PBEsol": -10.3, "RPBE": -9.1, "spread": 1.2}}, "in_r²SCAN": {"start's_distance_from_the_void_Å": 0.4, "at_the_start": {"neighbours": {"N": {"count": 5, "shortest_Å": 2.02, "mean_Å": 2.15}, "Nb": {"count": 10, "shortest_Å": 2.8, "mean_Å": 2.99}}, "charge_e": 1.53, "volume_Å³": 12.0, "moment_μB": 0.0, "atoms_near": "N 1.05 -1.43 0.95; N -1.47 0.74 -1.25; N 1.19 0.04 -1.79; N -0.39 1.38 1.64; N -0.52 -1.91 -1.28; Nb 2.70 0.68 -0.30; Nb 0.19 2.07 -1.87; Nb -0.95 -2.53 0.94; Nb 1.63 -2.12 -1.10; Nb 1.26 0.19 2.62; Nb -2.54 -1.03 -1.03; Nb -1.95 2.19 0.23; Nb -1.72 -0.06 2.61; Nb 1.00 2.92 0.98; N -2.75 -1.28 1.14; Nb -0.24 -0.68 -3.29; N -0.48 3.47 -0.39; N 2.73 1.67 1.62"}, "host_atoms_displaced_over_1_Å_at_the_start": {}, "rise_in_the_cell's_pressure_on_insertion_GPa": 2.21, "estimated_change_at_a_relaxed_volume_eV": {"solution_energy": -0.09, "barrier": -0.03}, "at_the_top": {"neighbours": {"N": {"count": 5, "shortest_Å": 1.93, "mean_Å": 2.13}, "Nb": {"count": 10, "shortest_Å": 2.74, "mean_Å": 3.08}}, "charge_e": 1.72, "volume_Å³": 12.0, "moment_μB": 0.0, "atoms_near": "N 0.82 -1.28 1.18; N 1.03 0.20 -1.79; N -1.59 0.85 -1.09; N -0.50 1.40 1.67; N -0.61 -1.81 -1.30; Nb 2.61 0.77 -0.33; Nb 0.06 2.20 -1.83; Nb -2.55 -1.02 -0.82; Nb -1.08 -2.46 1.14; Nb 1.15 0.31 2.74; Nb -2.09 2.38 0.54; Nb 1.33 -2.07 -2.18; Nb 0.86 3.03 0.97; N -2.84 -1.11 1.30; Nb -0.52 -0.46 -3.25; Nb -1.89 0.12 2.76; N 2.55 1.77 1.61"}, "moving_most_across_the_top": "Nb, 3.3 Å from the guest", "at_the_end": {"neighbours": {"N": {"count": 6, "shortest_Å": 2.09, "mean_Å": 2.17}, "Nb": {"count": 10, "shortest_Å": 2.86, "mean_Å": 3.23}}, "charge_e": 2.15, "volume_Å³": 11.0, "moment_μB": 0.0}, "jump_Å": 2.68, "neighbours_left_behind": 8, "other_atoms_that_moved_over_1_Å": ["Nb 2.7"], "band": [[0.0, 0.0], [0.0, 0.79], [0.2, 3.09], [0.3, 2.11], [0.8, 2.24], [2.0, 2.25], [2.7, -0.76]], "other_bands'_tops_eV": ["3.59", "3.99", "3.98 (unfinished)", "5.43 (unfinished)"], "moved_with_spin": false, "rise_in_the_cell's_pressure_from_start_to_top_GPa": 0.39}, "notes_on_the_results": {"doubts": ["The motion across the top is chiefly that of other atoms, so the barrier of the hopping atom's own step may differ."]}}, {"cell": 2, "barrier_eV": {"r²SCAN": 1.78, "PBEsol": 2.01, "RPBE": 1.63}, "end_over_start_eV": {"r²SCAN": 0.52, "PBEsol": 0.62, "RPBE": 0.7}, "log10_of_the_hop's_rate_per_s": {"100 °C": {"r²SCAN": -11.1, "PBEsol": -14.2, "RPBE": -9.2, "spread": 5.0}, "400 °C": {"r²SCAN": -0.2, "PBEsol": -1.9, "RPBE": 0.9, "spread": 2.8}}, "in_r²SCAN": {"start's_distance_from_the_void_Å": 0.1, "at_the_start": {"neighbours": {"N": {"count": 6, "shortest_Å": 2.19, "mean_Å": 2.23}, "Nb": {"count": 11, "shortest_Å": 2.91, "mean_Å": 3.24}}, "charge_e": 2.05, "volume_Å³": 11.6, "moment_μB": 0.0}, "host_atoms_displaced_over_1_Å_at_the_start": {}, "rise_in_the_cell's_pressure_on_insertion_GPa": 0.14, "estimated_change_at_a_relaxed_volume_eV": {"solution_energy": 0.0, "barrier": -0.06}, "at_the_top": {"neighbours": {"N": {"count": 3, "shortest_Å": 1.97, "mean_Å": 2.0}, "Nb": {"count": 9, "shortest_Å": 2.71, "mean_Å": 3.22}}, "charge_e": 1.52, "volume_Å³": 15.1, "moment_μB": 0.0}, "moving_most_across_the_top": "the guest", "at_the_end": {"neighbours": {"N": {"count": 4, "shortest_Å": 2.04, "mean_Å": 2.21}, "Nb": {"count": 10, "shortest_Å": 2.64, "mean_Å": 3.11}}, "charge_e": 1.21, "volume_Å³": 15.1, "moment_μB": 0.0}, "jump_Å": 2.46, "neighbours_left_behind": 9, "other_atoms_that_moved_over_1_Å": ["Nb 2.0", "N 1.4", "N 1.0"], "band": [[0.0, 0.0], [0.3, 0.27], [0.6, 0.14], [0.5, 0.07], [0.6, 0.47], [1.4, 1.68], [2.0, 1.0], [2.0, 1.19], [2.2, 0.88], [2.4, 0.5], [2.5, 0.46]], "band's_warnings": ["neb_end_point"], "other_bands'_tops_eV": ["1.69", "2.86", "2.75 (unfinished)", "2.82 (unfinished)", "3.15 (unfinished)", "3.37 (unfinished)"], "moved_with_spin": false, "rise_in_the_cell's_pressure_from_start_to_top_GPa": 1.83}}, {"cell": 2, "took_the_site_of_a_host_atom": "Nb", "doubts": ["Some of these results are doubtful; see the notes after them."], "solution_energy_eV": {"r²SCAN": 0.15, "PBEsol": -0.26, "RPBE": 0.23}, "barrier_eV": {"r²SCAN": 2.43, "PBEsol": 2.45, "RPBE": 2.27}, "top_over_the_element_eV": {"r²SCAN": 2.58, "PBEsol": 2.18, "RPBE": 2.49}, "end_over_start_eV": {"r²SCAN": 2.25, "PBEsol": 2.28, "RPBE": 2.02}, "log10_of_the_hop's_rate_per_s": {"100 °C": {"r²SCAN": -20.0, "PBEsol": -20.1, "RPBE": -17.7, "spread": 2.4}, "400 °C": {"r²SCAN": -5.1, "PBEsol": -5.2, "RPBE": -3.8, "spread": 1.4}}, "host_settled_by_eV": {"r²SCAN": 1.02}, "in_r²SCAN": {"start's_distance_from_the_void_Å": 2.4, "at_the_start": {"neighbours": {"N": {"count": 3, "shortest_Å": 2.03, "mean_Å": 2.11}, "Nb": {"count": 11, "shortest_Å": 2.83, "mean_Å": 3.18}}, "charge_e": 1.14, "volume_Å³": 16.1, "moment_μB": 0.0}, "host_atoms_displaced_over_1_Å_at_the_start": {"Nb": 1}, "rise_in_the_cell's_pressure_on_insertion_GPa": 1.05, "estimated_change_at_a_relaxed_volume_eV": {"solution_energy": 0.01, "barrier": -0.04}, "at_the_top": {"neighbours": {"N": {"count": 3, "shortest_Å": 1.98, "mean_Å": 2.04}, "Nb": {"count": 9, "shortest_Å": 2.73, "mean_Å": 3.22}}, "charge_e": 1.57, "volume_Å³": 15.8, "moment_μB": 0.0, "atoms_near": "N 0.33 0.56 1.87; N 0.11 -1.85 -0.92; N -0.13 1.99 -0.61; Nb -2.02 -1.61 -0.88; Nb -0.34 -0.61 -2.76; N -2.15 0.29 -1.92; N 2.70 1.24 -0.11; Nb 1.30 2.51 1.08; Nb 1.65 1.88 -1.80; N -2.70 1.41 0.70; Nb 0.57 -3.17 0.68; Nb -0.57 -1.13 3.06; Nb -1.84 1.23 2.56"}, "moving_most_across_the_top": "the guest", "at_the_end": {"neighbours": {"N": {"count": 4, "shortest_Å": 2.04, "mean_Å": 2.09}, "Nb": {"count": 9, "shortest_Å": 2.75, "mean_Å": 3.07}}, "charge_e": 1.65, "volume_Å³": 13.7, "moment_μB": 0.0}, "jump_Å": 2.56, "neighbours_left_behind": 8, "other_atoms_that_moved_over_1_Å": ["Nb 1.8"], "band": [[0.0, 0.0], [0.1, 0.23], [0.1, 1.24], [0.1, 1.08], [0.5, 1.75], [1.4, 2.38], [2.0, 1.91], [2.1, 1.75], [2.0, 1.92], [2.3, 2.09], [2.6, 2.1]], "band's_warnings": ["neb_end_point"], "other_bands'_tops_eV": ["2.62", "2.93 (unfinished)", "3.23 (unfinished)", "3.70 (unfinished)"], "moved_with_spin": false, "rise_in_the_cell's_pressure_from_start_to_top_GPa": 1.17}, "notes_on_the_results": {"doubts": ["The host settled by 1.0 eV around this guest, so its cell is no longer quite the one that other guests met."]}}, {"cell": 3, "doubts": ["Some of these results are doubtful; see the notes after them."], "solution_energy_eV": {"r²SCAN": 0.55, "PBEsol": 0.37, "RPBE": 0.88}, "barrier_eV": {"r²SCAN": 1.51, "PBEsol": 1.56, "RPBE": 1.36}, "top_over_the_element_eV": {"r²SCAN": 2.06, "PBEsol": 1.93, "RPBE": 2.25}, "end_over_start_eV": {"r²SCAN": 0.9, "PBEsol": 0.78, "RPBE": 0.67}, "log10_of_the_hop's_rate_per_s": {"100 °C": {"r²SCAN": -7.5, "PBEsol": -8.2, "RPBE": -5.5, "spread": 2.7}, "400 °C": {"r²SCAN": 1.8, "PBEsol": 1.5, "RPBE": 3.0, "spread": 1.5}}, "host_settled_by_eV": {"r²SCAN": 0.55}, "in_r²SCAN": {"start's_distance_from_the_void_Å": 2.2, "at_the_start": {"neighbours": {"N": {"count": 4, "shortest_Å": 2.02, "mean_Å": 2.06}, "Nb": {"count": 8, "shortest_Å": 2.77, "mean_Å": 3.11}}, "charge_e": 1.75, "volume_Å³": 13.6, "moment_μB": 0.0, "atoms_near": "N 0.53 -0.62 1.85; N 0.64 1.24 -1.49; N -1.67 -0.91 -0.76; N -1.00 1.76 0.65; Nb 0.79 1.57 2.14; Nb 2.53 0.13 -1.21; Nb -0.93 0.20 -2.72; Nb -2.95 0.74 -0.09; Nb 0.64 3.04 -0.16; N -2.64 -0.14 1.82; Nb 2.34 -1.78 1.35; Nb -1.00 -2.53 -1.94; N -2.19 1.76 -1.90; N 3.49 -0.10 0.68"}, "host_atoms_displaced_over_1_Å_at_the_start": {"N": 6, "Nb": 4}, "rise_in_the_cell's_pressure_on_insertion_GPa": 1.33, "estimated_change_at_a_relaxed_volume_eV": {"solution_energy": 0.07, "barrier": 0.01}, "at_the_top": {"neighbours": {"N": {"count": 4, "shortest_Å": 1.91, "mean_Å": 2.21}, "Nb": {"count": 11, "shortest_Å": 2.84, "mean_Å": 3.27}}, "charge_e": 1.51, "volume_Å³": 15.1, "moment_μB": 0.0, "atoms_near": "N 0.53 0.86 1.62; N -1.64 0.58 -1.14; N 1.21 -1.73 0.38; N -1.75 -1.25 1.67; Nb 2.61 -0.25 1.10; Nb -0.99 -1.15 -2.42; N -1.59 -2.30 -0.83; Nb 0.20 -2.17 2.15; Nb -3.10 -0.73 0.14; Nb -0.55 1.77 -2.66; Nb 2.43 1.78 -1.38; N -2.52 1.55 1.51; Nb -1.46 0.62 3.01; Nb 0.46 -3.30 -0.74; Nb 0.75 3.01 1.60; Nb 1.89 -0.92 -2.82; N 0.80 2.95 -1.81"}, "moving_most_across_the_top": "the guest", "at_the_end": {"neighbours": {"N": {"count": 5, "shortest_Å": 2.02, "mean_Å": 2.13}, "Nb": {"count": 10, "shortest_Å": 2.71, "mean_Å": 3.19}}, "charge_e": 1.83, "volume_Å³": 12.8, "moment_μB": 0.0}, "jump_Å": 2.11, "neighbours_left_behind": 4, "other_atoms_that_moved_over_1_Å": ["N 1.5", "N 1.4"], "band": [[0.0, 0.0], [0.1, 0.06], [0.3, 0.45], [0.9, 1.27], [1.3, 1.3], [1.6, 1.5], [2.0, 1.25], [2.0, 1.16], [2.1, 0.96], [2.1, 0.99], [2.1, 0.93]], "other_bands'_tops_eV": ["1.93", "2.06", "3.21 (unfinished)", "3.36 (unfinished)"], "moved_with_spin": false, "rise_in_the_cell's_pressure_from_start_to_top_GPa": 0.46}, "notes_on_the_results": {"doubts": ["The host settled by 0.6 eV around this guest, so its cell is no longer quite the one that other guests met."]}}, {"cell": 3, "solution_energy_eV": {"r²SCAN": 0.34, "PBEsol": 0.07, "RPBE": 0.63}, "barrier_eV": {"r²SCAN": 1.17, "PBEsol": 0.98, "RPBE": 0.95}, "top_over_the_element_eV": {"r²SCAN": 1.51, "PBEsol": 1.04, "RPBE": 1.58}, "end_over_start_eV": {"r²SCAN": 0.51, "PBEsol": 0.58, "RPBE": 0.47}, "log10_of_the_hop's_rate_per_s": {"100 °C": {"r²SCAN": -2.9, "PBEsol": -0.3, "RPBE": 0.0, "spread": 2.9}, "400 °C": {"r²SCAN": 4.4, "PBEsol": 5.8, "RPBE": 6.0, "spread": 1.6}}, "in_r²SCAN": {"start's_distance_from_the_void_Å": 0.5, "at_the_start": {"neighbours": {"N": {"count": 6, "shortest_Å": 2.12, "mean_Å": 2.24}, "Nb": {"count": 10, "shortest_Å": 2.77, "mean_Å": 2.96}}, "charge_e": 1.48, "volume_Å³": 11.9, "moment_μB": 0.0}, "host_atoms_displaced_over_1_Å_at_the_start": {"N": 1, "Nb": 1}, "rise_in_the_cell's_pressure_on_insertion_GPa": 0.6, "estimated_change_at_a_relaxed_volume_eV": {"solution_energy": -0.01, "barrier": -0.02}, "at_the_top": {"neighbours": {"N": {"count": 5, "shortest_Å": 2.11, "mean_Å": 2.17}, "Nb": {"count": 9, "shortest_Å": 2.7, "mean_Å": 2.95}}, "charge_e": 1.56, "volume_Å³": 12.1, "moment_μB": 0.0, "atoms_near": "N 0.73 0.05 -1.97; N -0.93 -1.84 -0.64; N -1.89 0.84 0.61; N 0.93 -0.73 1.86; N 0.39 1.82 1.27; Nb -0.33 -2.34 1.31; Nb -0.74 0.55 2.57; Nb 1.89 1.73 -1.14; Nb 2.48 -1.06 -1.17; Nb -2.77 -1.04 -0.09; Nb 2.33 0.87 1.62; N 0.04 2.72 -1.38; Nb -1.17 2.80 0.24; N -2.21 -0.05 -2.12; N -1.94 -1.39 2.05; Nb -0.56 -1.55 -2.70; Nb -0.88 1.43 -2.72"}, "moving_most_across_the_top": "Nb, 4.2 Å from the guest", "at_the_end": {"neighbours": {"N": {"count": 4, "shortest_Å": 2.0, "mean_Å": 2.11}, "Nb": {"count": 9, "shortest_Å": 2.59, "mean_Å": 3.06}}, "charge_e": 1.44, "volume_Å³": 14.3, "moment_μB": 0.0}, "jump_Å": 1.89, "neighbours_left_behind": 7, "other_atoms_that_moved_over_1_Å": ["Nb 1.4", "Nb 1.4", "Nb 1.3", "N 1.2", "N 1.1"], "band": [[0.0, 0.0], [0.4, 0.59], [0.6, 1.07], [0.6, 0.68], [1.0, 0.49], [1.2, 0.5], [1.1, -0.09], [1.2, 1.03], [1.2, 0.97], [1.4, 0.94], [1.9, 0.53]], "band's_warnings": ["neb_end_point"], "other_bands'_tops_eV": ["2.19 (unfinished)", "2.56 (unfinished)", "2.62 (unfinished)", "2.82 (unfinished)", "3.18 (unfinished)", "3.71 (unfinished)"], "moved_with_spin": false, "rise_in_the_cell's_pressure_from_start_to_top_GPa": 0.53}}], "run_times": ["a search for paths on the learned potential PET-MAD-S 1.6 (113 atoms): 6,935 s on 16 vCPUs (Intel Xeon).", "r²SCAN relaxations and elastic bands in our DFT code, for a guest in a void, 18 runs (113 atoms): 38 to 135 s each on one H100.", "searches for saddles and their ends with a learned potential, and not DFT, 8 runs (113 atoms): 93 to 212 s each on one shared H100.", "searches for lower electronic states, and single points in r²SCAN, PBEsol and RPBE, in our DFT code, 8 runs (112 to 113 atoms): 28 to 113 s each on one H100.", "a search for paths on the learned potential PET-MAD-S 1.6, 3 runs (113 atoms): 1,070 to 3,317 s each on 4 vCPUs (AMD EPYC, Intel Xeon).", "r²SCAN relaxation of an element's crystal in our DFT code (1 atoms): 11 s on 8 vCPUs (AMD EPYC).", "PBEsol relaxation of an element's crystal in our DFT code (1 atoms): 8 s on 8 vCPUs (AMD EPYC).", "RPBE relaxation of an element's crystal in our DFT code (1 atoms): 9 s on 8 vCPUs (AMD EPYC).", "searches for lower electronic states, and single points in r²SCAN, PBEsol and RPBE, in our DFT code, 3 runs (112 atoms): 28 to 33 s each on one H200."]}